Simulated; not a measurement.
{"title": "Co-reactant's ligand exchange, on amorphous Ta₂O₅ with 4.7 OH per nm²: first Zr(NEtMe)₄ binds at O–H and loses NEtMe as HNEtMe; and in this step H₂O replaces the grafted group's NEtMe with OH, releasing HNEtMe", "sort": "co-reactant's ligand exchange", "process": "Steps of this sort occur in a co-reactant's half-cycle of atomic layer deposition. These molecules and this surface are one of many combinations that were calculated for comparison, and need not be a working process.", "equation": "O–Zr(NEtMe)₃* + H₂O → O–Zr(NEtMe)₂(OH)* + HNEtMe", "notation": "A star marks what is bound to the surface. The atoms before a grafted atom count the surface's hydrogens that its ligands have taken, and it may be bonded to more. NEtMe is ethylmethylamido.", "surface": "amorphous Ta₂O₅ with 4.7 OH per nm², carrying the product of O–H* + Zr(NEtMe)₄ → O–Zr(NEtMe)₃* + HNEtMe. As first prepared, its Zr atom was bonded to one O and one OH of the face's own", "molecules": ["Zr(NEtMe)₄, tetrakis(ethylmethylamido)zirconium (TEMAZ)", "H₂O, water", "HNEtMe, ethylmethylamine"], "series": [{"series": "on several surfaces: first Zr(NEtMe)₄ binds at X–H and loses NEtMe as HNEtMe; and in this step H₂O replaces the grafted group's NEtMe with OH, releasing HNEtMe", "what_changes": "the surface", "here": "amorphous Ta₂O₅ with 4.7 OH per nm²"}, {"series": "on amorphous Ta₂O₅ with 4.7 OH per nm²: first M(NEtMe)₄ binds at O–H and loses NEtMe as HNEtMe; and in this step H₂O replaces the grafted group's NEtMe with OH, releasing HNEtMe", "what_changes": "the central atom M", "here": "Zr"}, {"series": "on amorphous Ta₂O₅ with 4.7 OH per nm²: first ZrL₄ binds at O–H and loses L as HL; and in this step H₂O replaces the grafted group's L with OH, releasing HL", "what_changes": "the ligand L", "here": "NEtMe"}], "method": {"slab": "The slab was cut from a glass that the learned potential PET-MAD-S 1.6 quenched from the melt, and that r²SCAN+rVV10 relaxed to zero stress. Its lower part is held, and carries three split water molecules. That potential placed the water, and annealed the slab, and r²SCAN+rVV10 then chose among several forms. This is one patch of 1.3 nm² of one glass, whose sites differ from each other and from other patches'. For this record DFT relaxed all but the 49 held atoms of the slab's 138 (Ta₂₄ZrC₉H₃₅N₃O₆₆), in a periodic cell of 11.13 by 11.42 Å at 92° (1.27 nm²) that is 30 Å high.", "dft": "Plane-wave PAW DFT in our DFT code, with a cutoff of 540 eV (around which the plane waves fade out), the Γ point alone, Gaussian smearing of 0.01 eV and a dipole correction. Each gas is one molecule in a box, at the same cutoff. Structures were converged on r²SCAN+rVV10's own forces, to 0.03 eV/Å unless a doubt says otherwise, by our optimiser, in which a learned potential only chooses the next point. Each energy is then a single point with a search for lower electronic states, magnetic ones included. The values in HSE06-D3(BJ), rev-vdW-DF2, RPBE and ωB97M-V are such single points on r²SCAN+rVV10's structures, and not those methods' own minima or saddles. RPBE has no dispersion term, so can put a state that dispersion binds, as it does a large adsorbed molecule, far too high.", "search": "Paths were searched with the potential PET-MAD (PET-MAD-S 1.6, learned from r²SCAN without spin), with D3(BJ) added. From 10 choices of reacting atoms it relaxed 473 poses with the bonds half made, tried to climb from 63 of them to saddles, and drove the bonds from 30 other starts, and found 58 paths, repeats included. The choices were of these sorts: at the grafted Zr, with the molecule's hydrogen going straight to the NEtMe; at the grafted Zr, with the molecule's proton passed on by an OH bonded to one Ta; at the grafted Zr, with the molecule's proton passed on by an OH bonded to two Ta; at the grafted Zr, with the molecule's proton passed on by an OH bonded to one Ta and one Zr. A second learned potential made 174 further searches for saddles and relaxed 200 poses of the adsorbed gas. 5 of the lowest paths were then tried in DFT. The record gives one that runs downhill from the gas if there is one, and otherwise the lowest, preferring those without side reactions. Each saddle has a negative curvature in DFT, and was followed down on both sides. A lower path, or another reaction altogether, may exist. Any barrier between the gas and the path's start wasn't searched for in DFT. For the starting surface and adsorbed gas, DFT also began from a like step's form, with this step's elements put in and relaxed on a learned potential.", "zero_point_terms": "They are harmonic, from the vibrations of 20 atoms at and around the reacting bonds, with all the others held. Each is for r²SCAN+rVV10's own states, and needn't suit a method whose value is between others. None is given for a value whose free molecule isn't wholly among those atoms. ", "warnings": "The optimiser's points go through the program's interface for dynamics, which can warn of a trajectory's energy whenever the search jumps to an unrelated structure. A real change of electronic state at a given structure shows against its single point, and is then listed as a doubt."}, "known_errors": ["This sort of step missed our check against measurements. Against 4 measured apparent activation energies, of silanes with silica's OH and of water with Al–CH₃, with zero-point terms added, r²SCAN+rVV10 was off by 0.27 eV on average (31% of their mean size), and too low in 2. On the same structures the error was 0.26 eV (30%) in HSE06-D3(BJ), 0.28 eV (33%) in rev-vdW-DF2, 0.48 eV (56%) in RPBE. Of 5 differences over 0.3 eV between those cases, r²SCAN+rVV10 had the right sign in 3, and was off by 0.45 eV (55%) on average. One reference was measured in supercritical CO₂, and one is our slope through two measured rates. No barrier of a metal precursor, or on a nitride, was checked. As a rough test of energies, one molecule's ligand exchanges in r²SCAN+rVV10 released this share of a whole cycle's measured heat, which includes the film's condensation: 72% for Al₂O₃.", "In 97 random steps of this kind, searched with one potential, a second search with twice the tries found a path more than 0.1 eV lower, or one with no barrier, in 16, where barriers averaged 0.9 eV. Three slower ones hadn't ended, and neither search can find a mechanism that wasn't among its routes.", "On our structures, mostly of non-metals, VASP's single points repeated 133 of r²SCAN+rVV10's barriers to 0.008 eV on average (1% of their mean size), and 159 reaction energies to 0.012 eV (1%). A finer k-mesh moved such values by under 0.01 eV on average (under 1%), and by 0.17 eV at most.", "Energies are electronic ones, extrapolated to no smearing, with no zero-point, thermal or entropy terms and no spin–orbit coupling. They hold for this slab and coverage, and the slab's size wasn't varied for this case."], "doubts": ["Some of these results are doubtful; see the notes after them."], "reacting_bonds": {"site_and_mechanism": "at the grafted Zr, with the molecule's proton passed on by an OH bonded to one Ta", "bonds_to_form": ["Zr102–O139", "H140–O94", "H95–N105"], "bonds_to_break": ["O139–H140", "O94–H95"], "bonds_free_to_break_or_stay": ["Zr102–N105"]}, "outcome": "One saddle was found on the path. The path's largest rise is from the path's end to the products apart.", "values": [{"quantity": "barrier, for a later part of the step", "definition": "The energy of the saddle less that of the path's start.", "eV": {"r²SCAN+rVV10": 0.02, "HSE06-D3(BJ)": 0.01, "rev-vdW-DF2": 0.0, "RPBE": -0.08, "ωB97M-V": 0.05}, "agreement": "The slab's 4 methods with dispersion span 0.05 eV.", "zero_point_term_to_add_eV": {"r²SCAN+rVV10": -0.08}}, {"quantity": "saddle's energy from the gas, for a later part of the step", "definition": "The energy of the saddle less that of the reactants apart. It's negative where the saddle lies below the gas's level.", "eV": {"r²SCAN+rVV10": -1.1, "HSE06-D3(BJ)": -1.01, "rev-vdW-DF2": -1.01, "RPBE": -0.69, "ωB97M-V": -1.0}, "agreement": "The slab's 4 methods with dispersion agree on the sign, and span 0.10 eV, or 9% of r²SCAN+rVV10's value. RPBE, without dispersion, has the same sign as r²SCAN+rVV10.", "zero_point_term_to_add_eV": {"r²SCAN+rVV10": 0.1}}, {"quantity": "reverse barrier, for a part of the step", "definition": "The energy of the saddle less that of the path's end.", "eV": {"r²SCAN+rVV10": 0.1, "HSE06-D3(BJ)": 0.16, "rev-vdW-DF2": 0.11, "RPBE": 0.23, "ωB97M-V": 0.19}, "agreement": "The slab's 4 methods with dispersion span 0.09 eV.", "zero_point_term_to_add_eV": {"r²SCAN+rVV10": -0.07}}, {"quantity": "largest rise", "definition": "Each method's own largest rise from one state to a later one, between the reactants and the products, among the states that it calculated. In r²SCAN+rVV10 it's from the path's end to the products apart.", "eV": {"r²SCAN+rVV10": 1.02, "HSE06-D3(BJ)": 0.99, "rev-vdW-DF2": 0.9, "RPBE": 0.0, "ωB97M-V": 1.06}, "agreement": "The slab's 4 methods with dispersion span 0.16 eV, or 16% of r²SCAN+rVV10's value."}, {"quantity": "adsorption energy", "definition": "The energy of the adsorbed complex less that of the reactants apart. It's negative where the gas binds, before it reacts. Only places near the reacting sites were searched.", "eV": {"r²SCAN+rVV10": -0.88, "HSE06-D3(BJ)": -0.84, "rev-vdW-DF2": -0.82, "RPBE": -0.44, "ωB97M-V": -0.77}, "agreement": "The slab's 4 methods with dispersion agree on the sign, and span 0.11 eV, or 12% of r²SCAN+rVV10's value. RPBE, without dispersion, has the same sign as r²SCAN+rVV10.", "zero_point_term_to_add_eV": {"r²SCAN+rVV10": 0.11}}, {"quantity": "reaction energy", "definition": "The energy of the products apart less that of the reactants apart. It's negative where the step releases energy. The surface after was relaxed from this path's end, and may not be in its lowest form.", "eV": {"r²SCAN+rVV10": -0.18, "HSE06-D3(BJ)": -0.18, "rev-vdW-DF2": -0.22, "RPBE": -1.14, "ωB97M-V": -0.14}, "agreement": "The slab's 4 methods with dispersion agree on the sign, and span 0.08 eV, or 44% of r²SCAN+rVV10's value. RPBE, without dispersion, has the same sign as r²SCAN+rVV10."}, {"quantity": "reaction energy to the lowest product found", "definition": "The same equation's energy, to the lowest product of a separate search over sites and conformers, which a learned potential proposed and DFT relaxed. No path to that product was calculated. This case's series take this value. Its route or site, before it relaxed: with the Zr set on two O of the face's, in a search over the places beside its anchor. In it O84 is bonded to Ta83 and Ta77; O100 is bonded to H140, Ta83 and Zr102; Zr102 is bonded to O139, N129, N117, O97, O100 and O81; O139 is bonded to H141 and Zr102; H140 is bonded to O100.", "eV": {"r²SCAN+rVV10": -0.76, "HSE06-D3(BJ)": -0.81, "rev-vdW-DF2": -0.68, "RPBE": -1.2, "ωB97M-V": -0.85}, "agreement": "The slab's 4 methods with dispersion agree on the sign, and span 0.17 eV, or 22% of r²SCAN+rVV10's value. RPBE, without dispersion, has the same sign as r²SCAN+rVV10."}, {"quantity": "reaction energy before anything leaves", "definition": "The energy of the path's end less that of the reactants apart.", "eV": {"r²SCAN+rVV10": -1.2, "HSE06-D3(BJ)": -1.17, "rev-vdW-DF2": -1.11, "RPBE": -0.92, "ωB97M-V": -1.2}, "agreement": "The slab's 4 methods with dispersion agree on the sign, and span 0.09 eV, or 7% of r²SCAN+rVV10's value. RPBE, without dispersion, has the same sign as r²SCAN+rVV10.", "zero_point_term_to_add_eV": {"r²SCAN+rVV10": 0.18}}, {"quantity": "desorption energy of what leaves", "definition": "The energy of the products apart less that of the path's end. It includes the surface's relaxation afterwards, and no barrier to it was searched for.", "eV": {"r²SCAN+rVV10": 1.02, "HSE06-D3(BJ)": 0.99, "rev-vdW-DF2": 0.9, "RPBE": -0.22, "ωB97M-V": 1.06}, "agreement": "The slab's 4 methods with dispersion agree on the sign, and span 0.16 eV, or 16% of r²SCAN+rVV10's value. RPBE, without dispersion, has the opposite sign to r²SCAN+rVV10."}], "notes": ["DFT reached a form of the surface 0.05 eV below the one that it began from, and energies count from the lower. A state that doesn't share that form may be too high by about as much.", "No rate is given, since the barrier or the vibrations that were calculated don't support one."], "states": {"about": "All of these are r²SCAN+rVV10's, unless a key names another method. An atom's number is its place in the cell, and a bonded neighbour is any atom within about 1.3 times the sum of the covalent radii, which at a saddle can be a mere contact. Energies count from the surface before the step, with any arriving gas far away. An imaginary wavenumber is from DFT's curvature along a direction that the optimiser's model gave, so its size is a lower limit. Stiff vibrations are the harmonic ones above 1300 cm⁻¹, of the atoms around the reacting bonds alone. A slab's gap and edges are those of the whole thin slab at its k-points, surface states and underside included, so they aren't the material's own. Where a molecule has no bound empty level, its LUMO is a state of its box. The dipole is the whole cell's, and is positive where its positive end is on top.", "in_order": [{"state": "the surface before the step", "is": "a minimum", "lengths_Å": {"H95–N105": 3.51, "O94–H95": 1.01, "Zr102–N105": 2.05}, "bonded_neighbours_Å": {"O94": "H95 1.01, Ta77 1.89", "H95": "O94 1.01", "Zr102": "N105 2.05, N117 2.07, N129 2.10, O100 2.16, O84 2.37", "N105": "C106 1.45, C104 1.45, Zr102 2.05"}, "bader_charges_e": {"O94": -1.23, "H95": 0.6, "Zr102": 2.45, "N105": -1.25}, "gap_eV": {"r²SCAN+rVV10": 2.09, "HSE06-D3(BJ)": 2.99}, "band_edges_from_the_vacuum_eV": {"r²SCAN+rVV10": {"highest_filled": -4.73, "lowest_empty": -2.64}, "HSE06-D3(BJ)": {"highest_filled": -5.34, "lowest_empty": -2.35}}, "dipole_e_Å": 0.52}, {"state": "the arriving gas", "is": "a molecule of H₂O", "lengths_Å": {"O139–H140": 0.96}, "stiff_vibrations_per_cm": [1642, 3811, 3913], "bonded_neighbours_Å": {"O139": "H140 0.96, H141 0.96", "H140": "O139 0.96"}, "bader_charges_e": {"O139": -1.13, "H140": 0.57}, "homo_lumo_gap_eV": {"r²SCAN+rVV10": 7.22, "HSE06-D3(BJ)": 7.97}}, {"state": "the adsorbed complex", "is": "a minimum off the path, the lowest that was found with the gas whole, which may lie at another site", "energy_eV": -0.88, "lengths_Å": {"O139–H140": 0.96, "O139–H99": 1.56, "H141–O94": 1.67}, "bonded_neighbours_Å": {"O94": "H95 1.01, Ta77 1.93", "H99": "O82 1.02", "O139": "H140 0.96, H141 0.99", "H140": "O139 0.96", "H141": "O139 0.99"}, "bader_charges_e": {"O94": -1.26, "H99": 0.66, "O139": -1.2, "H140": 0.58, "H141": 0.65, "sum over the atoms from the gas": 0.02}, "gap_eV": {"r²SCAN+rVV10": 2.1, "HSE06-D3(BJ)": 2.99}, "dipole_e_Å": 0.45}, {"state": "the path's start", "is": "a minimum", "energy_eV": -1.12, "lengths_Å": {"Zr102–O139": 2.28, "H140–O94": 1.45, "H95–N105": 1.03, "O139–H140": 1.05, "O94–H95": 1.8, "Zr102–N105": 2.38}, "bonded_neighbours_Å": {"O94": "Ta77 1.82", "H95": "N105 1.03", "Zr102": "O100 2.00, O139 2.28, O84 2.56, N117 2.07, N129 2.07, N105 2.38", "N105": "H95 1.03, C106 1.47, C104 1.47, Zr102 2.38", "O139": "H141 0.96, H140 1.05, Zr102 2.28", "H140": "O139 1.05"}, "bader_charges_e": {"O94": -1.18, "H95": 0.44, "Zr102": 2.49, "N105": -1.14, "O139": -1.25, "H140": 0.65, "sum over the atoms from the gas": -0.01}, "gap_eV": {"r²SCAN+rVV10": 2.11, "HSE06-D3(BJ)": 3.03}, "dipole_e_Å": 0.75, "other_bonds_since_the_reactants": "O97–H101 formed, and O100–H101 parted"}, {"state": "the saddle", "is": "a saddle", "energy_eV": -1.1, "lengths_Å": {"Zr102–O139": 2.21, "H140–O94": 1.26, "H95–N105": 1.03, "O139–H140": 1.16, "O94–H95": 1.87, "Zr102–N105": 2.37}, "angles_deg": {"H140–O139–Zr102": 116, "N105–Zr102–O139": 72, "O139–H140–O94": 170, "H95–O94–H140": 71, "O94–H95–N105": 161, "Zr102–N105–H95": 105}, "imaginary_wavenumber_per_cm": 214, "bonded_neighbours_Å": {"O94": "H140 1.26, Ta77 1.84", "H95": "N105 1.03", "Zr102": "O100 1.98, O139 2.21, N129 2.07, N117 2.07, N105 2.37", "N105": "H95 1.03, C106 1.47, C104 1.48, Zr102 2.37", "O139": "H141 0.96, H140 1.16, Zr102 2.21", "H140": "O139 1.16, O94 1.26"}, "bader_charges_e": {"O94": -1.19, "H95": 0.43, "Zr102": 2.49, "N105": -1.14, "O139": -1.25, "H140": 0.64}, "gap_eV": {"r²SCAN+rVV10": 2.13, "HSE06-D3(BJ)": 3.05}, "dipole_e_Å": 0.75, "other_bonds_since_the_reactants": "O97–H101 formed, and O84–Zr102 and O100–H101 parted"}, {"state": "the path's end", "is": "a minimum", "energy_eV": -1.2, "lengths_Å": {"Zr102–O139": 2.1, "H140–O94": 1.01, "H95–N105": 1.02, "O139–H140": 1.64, "O94–H95": 2.03, "Zr102–N105": 2.4}, "bonded_neighbours_Å": {"O94": "H140 1.01, Ta77 1.91", "H95": "N105 1.02", "Zr102": "O100 1.99, O139 2.10, N129 2.07, N117 2.08, N105 2.40", "N105": "H95 1.02, C106 1.47, C104 1.48, Zr102 2.40", "O139": "H141 0.96, Zr102 2.10", "H140": "O94 1.01"}, "bader_charges_e": {"O94": -1.25, "H95": 0.41, "Zr102": 2.5, "N105": -1.12, "O139": -1.26, "H140": 0.64}, "gap_eV": {"r²SCAN+rVV10": 1.87, "HSE06-D3(BJ)": 2.78}, "dipole_e_Å": 0.57, "other_bonds_since_the_reactants": "O97–H101 formed, and O84–Zr102 and O100–H101 parted"}, {"state": "the surface after the step", "is": "a minimum", "lengths_Å": {"Zr102–O139": 2.03, "H140–O94": 1.0, "O139–H140": 1.61}, "stiff_vibrations_per_cm": [1334, 3032, 3052, 3865], "bonded_neighbours_Å": {"O94": "H140 1.00, Ta77 1.89", "Zr102": "O100 2.03, O139 2.03, O84 2.45, N117 2.04, N129 2.07", "O139": "H141 0.96, Zr102 2.03", "H140": "O94 1.00"}, "bader_charges_e": {"O94": -1.24, "Zr102": 2.5, "O139": -1.25, "H140": 0.65}, "gap_eV": {"r²SCAN+rVV10": 1.63, "HSE06-D3(BJ)": 2.52}, "band_edges_from_the_vacuum_eV": {"r²SCAN+rVV10": {"highest_filled": -4.64, "lowest_empty": -3.01}, "HSE06-D3(BJ)": {"highest_filled": -5.23, "lowest_empty": -2.71}}, "dipole_e_Å": 0.26, "other_bonds_since_the_reactants": "O97–H101 formed, and O100–H101 parted"}, {"state": "the leaving gas", "is": "a molecule of C₃H₉N", "lengths_Å": {"H95–N105": 1.01}, "bonded_neighbours_Å": {"H95": "N105 1.01", "N105": "H95 1.01, C106 1.45, C104 1.45"}, "bader_charges_e": {"H95": 0.33, "N105": -1.03}, "homo_lumo_gap_eV": {"r²SCAN+rVV10": 5.15, "HSE06-D3(BJ)": 5.6}}]}, "structures": {"about": "Positions in Å of the reacting groups and the atoms that hold them, with the vacuum along +z. The slab is periodic in its plane, so two bonded atoms may be printed a cell apart. The minima and saddles are r²SCAN+rVV10's.", "the path's start": "Ta77 6.31 0.12 16.15; O84 5.58 -1.77 16.39; O94 6.29 0.38 17.95; H95 6.76 -1.14 18.80; O100 3.88 -3.77 16.77; Zr102 4.68 -3.02 18.44; C103 9.23 -2.06 18.92; C104 7.93 -2.79 18.63; N105 6.75 -2.10 19.18; C106 6.77 -2.01 20.64; H107 9.11 -0.97 18.81; H108 9.59 -2.23 19.94; H109 10.02 -2.39 18.25; H110 7.95 -3.80 19.04; H111 7.78 -2.89 17.55; H112 5.83 -1.58 21.00; H113 6.89 -3.00 21.06; H114 7.59 -1.37 21.00; N117 5.42 -4.78 19.23; N129 3.00 -3.14 19.65; O139 4.34 -0.81 18.93; H140 5.09 -0.19 18.53; H141 3.49 -0.43 18.72", "the saddle": "Ta77 6.33 0.13 16.15; O84 5.67 -1.76 16.25; O94 6.20 0.26 17.98; H95 6.78 -1.35 18.75; O100 3.88 -3.75 16.79; Zr102 4.65 -3.18 18.53; C103 9.26 -2.35 18.77; C104 7.91 -3.02 18.48; N105 6.78 -2.31 19.11; C106 6.88 -2.25 20.57; H107 9.19 -1.26 18.70; H108 9.62 -2.58 19.77; H109 10.01 -2.70 18.06; H110 7.91 -4.05 18.84; H111 7.72 -3.06 17.41; H112 5.97 -1.80 20.98; H113 6.99 -3.26 20.97; H114 7.73 -1.64 20.90; N117 5.38 -4.97 19.26; N129 2.99 -3.34 19.76; O139 4.42 -1.02 18.96; H140 5.22 -0.32 18.51; H141 3.55 -0.61 18.88", "the path's end": "Ta77 6.36 0.15 16.09; O84 5.75 -1.71 16.11; O94 6.19 0.21 17.99; H95 6.70 -1.59 18.78; O100 3.91 -3.73 16.80; Zr102 4.50 -3.37 18.67; C103 9.18 -2.58 18.67; C104 7.83 -3.23 18.39; N105 6.71 -2.56 19.09; C106 6.88 -2.56 20.56; H107 9.12 -1.49 18.66; H108 9.57 -2.86 19.65; H109 9.92 -2.90 17.93; H110 7.84 -4.28 18.68; H111 7.60 -3.19 17.32; H112 5.99 -2.13 21.02; H113 7.01 -3.59 20.90; H114 7.75 -1.98 20.88; N117 5.24 -5.20 19.34; N129 2.76 -3.62 19.77; O139 4.36 -1.32 19.10; H140 5.42 -0.27 18.44; H141 3.49 -0.91 19.15"}, "notes_on_the_results": {"doubts": ["At the path's start O94–H95 parted already. No saddle was located for that, and one may lie higher.", "By the path's start, O100–H101 parted too. The equation doesn't show that, and the energies include it.", "Another proposed path, which might be lower, came to nothing in DFT. The path has a hump, at which no saddle was found.", "One of the potential's lowest adsorbed complexes reacted as DFT relaxed it, by this step or another, so there may be a way with no barrier, or a deeper well before the saddle.", "This path's product lies 0.6 eV above the lowest that was found in r²SCAN+rVV10, so the rise to it is this path's alone, and the step's may be far lower.", "The barrier counts from the path's start, in which a bond has already changed, and which lies 0.24 eV below the whole adsorbed gas."]}, "run_times": ["search for the lowest product with the learned potential PET-MAD and D3(BJ), 2 runs (141 to 151 atoms): 1,059 to 1,330 s each on 16 vCPUs (AMD EPYC, Intel Xeon).", "first guesses at the step's saddles with the learned potential PET-MAD and D3(BJ), 3 runs (141 to 151 atoms): 546 to 964 s each on 16 vCPUs (AMD EPYC).", "relaxations with a learned potential, and not DFT, 4 runs (128 to 141 atoms): 25 to 112 s each on one shared H100.", "checks of the proposed structures with the learned potential PET-MAD and D3(BJ), 4 runs (141 to 151 atoms): 119 to 2,502 s each on 8 vCPUs (AMD EPYC, Intel Xeon).", "r²SCAN+rVV10 relaxation in our DFT code, with the learned potential PET-MAD choosing the steps, 24 runs (102 to 141 atoms): 64 to 699 s each on 16 vCPUs (AMD EPYC, AMD EPYC 9755, Intel Xeon).", "r²SCAN+rVV10 single point in our DFT code, with a search for lower electronic states, 27 runs (102 to 141 atoms): 101 to 419 s each on 16 vCPUs (AMD EPYC, AMD EPYC 9755, Intel Xeon, Intel Xeon 6975P-C).", "r²SCAN+rVV10 relaxation of a molecule in our DFT code, with the learned potential PET-MAD choosing the steps (49 atoms): 73 s on 16 vCPUs (AMD EPYC).", "r²SCAN+rVV10 single point of a molecule in our DFT code, with a search for lower electronic states (49 atoms): 75 s on 16 vCPUs (AMD EPYC).", "relaxations with the learned potential PET-MAD and D3(BJ), 2 runs (128 to 138 atoms): 195 to 218 s each on 16 vCPUs (AMD EPYC).", "search for the step's paths with the learned potential PET-MAD and D3(BJ), 2 runs (141 atoms): 11,983 to 16,957 s each on 16 vCPUs (AMD EPYC).", "searches for saddles and their ends with a learned potential, and not DFT, 6 runs (141 atoms): 17 to 560 s each on one shared H100.", "turning groups about their bonds, with no energies, 2 runs: 4 s each on 4 vCPUs (AMD EPYC).", "r²SCAN+rVV10 relaxation of a molecule in our DFT code, with the learned potential PET-MAD choosing the steps, 4 runs (3 to 13 atoms): 12 to 45 s each on 8 vCPUs (AMD EPYC, Intel Xeon).", "r²SCAN+rVV10 single point of a molecule in our DFT code, with a search for lower electronic states, 4 runs (3 to 13 atoms): 15 to 49 s each on 8 vCPUs (AMD EPYC, AMD EPYC 9755, Intel Xeon).", "r²SCAN+rVV10 search for saddles and their ends in our DFT code, with the learned potential PET-MAD choosing the steps, 2 runs (141 atoms): 5,330 to 10,736 s each on 16 vCPUs (AMD EPYC).", "rev-vdW-DF2 single point in our DFT code, with a search for lower electronic states, 4 runs (128 to 141 atoms): 88 to 179 s each on 16 vCPUs (AMD EPYC 9755, Intel Xeon, Intel Xeon Platinum 8259CL).", "RPBE single point in our DFT code, with a search for lower electronic states, 4 runs (128 to 141 atoms): 73 to 104 s each on 16 vCPUs (AMD EPYC 9755, Intel Xeon).", "HSE06-D3(BJ) single point in our DFT code, with a search for lower electronic states, 4 runs (128 to 141 atoms): 21 to 26 s each on one H100.", "ωB97M-V single point in our DFT code, with a search for lower electronic states, 4 runs (128 to 141 atoms): 48 to 60 s each on one H100.", "rev-vdW-DF2 single point of a molecule in our DFT code, with a search for lower electronic states, 2 runs (3 to 13 atoms): 11 to 37 s each on 8 vCPUs (AMD EPYC, Intel Xeon).", "RPBE single point of a molecule in our DFT code, with a search for lower electronic states, 2 runs (3 to 13 atoms): 6 to 17 s each on 8 vCPUs (AMD EPYC, Intel Xeon).", "HSE06-D3(BJ) single point of a molecule in our DFT code, with a search for lower electronic states, 2 runs (3 to 13 atoms): 12 to 38 s each on 8 vCPUs (AMD EPYC, Intel Xeon).", "ωB97M-V single point of a molecule in our DFT code, with a search for lower electronic states, 2 runs (3 to 13 atoms): 34 to 99 s each on 8 vCPUs (AMD EPYC, Intel Xeon).", "r²SCAN+rVV10 force constants by finite differences in our DFT code, 9 runs (128 to 141 atoms): 764 to 3,436 s each on 16 vCPUs (AMD EPYC, AMD EPYC 9755, Intel Xeon).", "r²SCAN+rVV10 force constants by finite differences in our DFT code, 2 runs (3 to 13 atoms): 35 to 186 s each on 8 vCPUs (AMD EPYC).", "rev-vdW-DF2 single points on 4 structures in our DFT code, with a search for lower electronic states (141 atoms): 226 s on 16 vCPUs (AMD EPYC).", "RPBE single points on 4 structures in our DFT code, with a search for lower electronic states (141 atoms): 638 s on 16 vCPUs (Intel Xeon).", "HSE06-D3(BJ) single points on 4 structures in our DFT code, with a search for lower electronic states (141 atoms): 81 s on one H100.", "ωB97M-V single points on 4 structures in our DFT code, with a search for lower electronic states (141 atoms): 179 s on one H100.", "search for paths from the adsorbed complex with the learned potential PET-MAD and D3(BJ) (141 atoms): 7,253 s on 8 vCPUs (AMD EPYC 9755)."]}